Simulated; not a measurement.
{"formula": "AuNb2Se4", "space_group": "P3m1", "property": "optical response and colour of a metal", "method": {"name": "r²SCAN+rVV10", "program": "dft", "known_error": "In our tests on 21 metals, its reflectance near 633 nm missed the measured one by 4 percentage points in the median, but by 19 to 28 in copper, TiN and AuAl₂, and in an earlier test by 38 in VN."}, "notes": ["The spectrum is that of independent particles, without local fields or spin–orbit coupling. The free electrons' damping isn't calculated, but taken as 0.1 eV. The transitions between bands are smeared by 0.1 eV, and their lifetimes, which would smooth peaks and dips, are left out.", "A reflectance is a flat surface's at normal incidence, and the colour is that of its mirror reflection in daylight. They and ε are means over polarisations. The film is free-standing and has that mean ε, and the sunlight is AM1.5G. The sphere is far smaller than the wavelength, and a value for a range is a mean over photon energy.", "Local fields would change ε most for light polarised perpendicular to its layers.", "The lowest plasmon is taken as the first energy at which ε₁ rises through zero with an ε₂ under 2, or under 5 if that zero is sharp. The strongest peak of energy loss can lie far higher."], "caution": "The crystal's structure or ground state is in some doubt; see the notes after the results.", "structure": {"cell": {"a": 3.502, "c": 13.983}, "sites": [["Au", "1a", 0, 0, 0], ["Nb", "1a", 0, 0, 0.2546], ["Nb", "1b", "1/3", "2/3", 0.71], ["Se", "1a", 0, 0, 0.5939], ["Se", "1a", 0, 0, 0.8263], ["Se", "1b", "1/3", "2/3", 0.1363], ["Se", "1b", "1/3", "2/3", 0.3709]], "relaxed_in": "r²SCAN+rVV10", "starting_structure": "a guess, made by putting other elements into a structure that a learned potential had relaxed, and scaling its cell"}, "values": {"unscreened_plasma_energy_of_free_electrons_eV": 2.44, "least_unscreened_plasma_energy_over_polarisations_eV": 1.69, "polarisation_of_plasmon_and_onset": "across c", "lowest_plasmon_eV": 0.72, "interband_onset_eV": null, "width_of_clear_window_above_plasmon_eV": 0.29, "reflectance_percent": {"450 nm": 44, "550 nm": 40, "633 nm": 37, "650 nm": 36}, "permittivity_at_633_nm": {"ε1": 14, "ε2": 6.2}, "interband_ε2": {"0.5 eV": 0.13, "0.75 eV": 1.2, "1 eV": 2.7, "1.25 eV": 7.2, "1.5 eV": 5.4, "2 eV": 6.6, "3 eV": 11, "5 eV": 13}, "colour_CIELAB": {"L*": 69, "a*": -1, "b*": -5, "C*": 5}, "sunlight_absorbed_by_an_opaque_piece_percent": 64, "daylight_through_a_10_nm_film_percent": 37, "width_of_hyperbolic_range_eV": 0.16, "absorption_of_a_small_sphere_in_water_um2_per_um3": {"400 to 700 nm": 8.0, "700 to 1350 nm": 3.2}, "mean_interband_ε2_from_800_to_2500_nm": 3.7}, "ground_state": {"method": "r²SCAN+rVV10", "program": "dft", "energy_above_hull_meV_per_atom": 116, "magnetic_order": "none", "kind_of_order_is_decided_in_this_method": false}, "notes_on_the_results": {"notes": ["The free electrons' plasma energy is 2.44 eV (2.7 across c and 1.7 along c). The plasmon is given for light polarised across c, where the crystal conducts best. With the transitions between bands, the lowest plasmon lies at 0.72 eV, where that polarisation's ε₁ rises through zero and ε₂, with the free electrons' part, is 2.0. With such a loss a zero counts only if its width is under a fifth of its energy, and this one's width is 0.08 eV, which depends on the assumed damping. By axis, the lowest plasmons are: 0.72 eV across c and 0.48 eV along c.", "Up to 8 eV, the mean ε₂ of the transitions between bands has local peaks of 7.7 at 1.3 eV, 17 at 2.8 eV and 16 at 4.4 eV. For light polarised across c, the ε₂ of the transitions between bands is already over 1 at 0.3 eV, the lowest energy that is looked at, so no onset is given. But it falls under 1 higher up. Counting only energies below 5 eV, it stays there longest from 0.40 eV, and that stretch ends at 1.01 eV. It stays under 1 from the plasmon up to 1.01 eV, which is a clear window of 0.29 eV.", "At 633 nm, depending on the polarisation, it reflects 34% across c and 42% along c, a contrast of 8 points.", "Between 0.5 and 5 eV, a small sphere of it in water absorbs with its most prominent peak at 0.66 eV, where its cross-section for each volume is 18 μm² per μm³ and ε is −3.0 + 2.6i for the polarisation that absorbs most. By 5 eV that cross-section has risen further, to 39. The sphere's plasmon needs ε₁ near −3.5 and a small ε₂.", "From 0.51 eV to 0.67 eV the crystal is hyperbolic: ε₁ is negative for one polarisation and positive for another, and in both larger in size than ε₂. The loss matters least at 0.55 eV, where ε is −11 + 4.4i across c and 5.0 + 1.8i along c. Its lower end is set by the positive ε₁, and just beyond it ε is 1.7 + 2.4i along c. Its upper end is set by the negative ε₁, and just beyond it ε is −1.9 + 2.4i across c.", "The remaining notes are on the crystal's structure and ground state.", "The magnetic order is undecided, since the lowest states are too close to rank with confidence."]}, "run_times": {"this_property": ["r²SCAN+rVV10 single point with independent-particle optics (7 atoms, 576 k-points, 108 bands, k·p interpolation between the k-points): 76 s on 4 vCPUs (AMD EPYC)."]}}